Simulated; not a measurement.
{"title": "I* + H* → HI(g), at two neighbouring top atoms (Si–I and Ge–H) on otherwise H-covered Si(111)", "sort": "recombinative desorption", "process": "epitaxy on Si from the vapour, or its doping, pretreatment or contamination", "equation": "I* + H* → HI(g)", "surface": "H-covered Si(111): unreconstructed. Each dangling bond bears H, except at the reacting site. The site is two neighbouring top atoms (Si and Ge), of which the first bears I and the second H. In the equation, * marks a group on the surface.", "series": [{"series": "recombinative desorption, as the reaction changes (crystal: Si; face: (111); cover of the other sites: H; site: two neighbouring top atoms; site's atoms: Si and Ge)", "what_changes": "the reaction", "here": "I* + H* → HI(g), at two neighbouring top atoms (Si–I and Ge–H)"}, {"series": "recombinative desorption, as the face changes (reaction: I* + H* → HI(g); crystal: Si; cover of the other sites: H; site's atoms: Si and Ge)", "what_changes": "the face", "here": "(111), at two neighbouring top atoms (Si–I and Ge–H)"}, {"series": "recombinative desorption, as the site's atoms change (reaction: I* + H* → HI(g); crystal: Si; face: (111); cover of the other sites: H; site: two neighbouring top atoms)", "what_changes": "the site's atoms", "here": "at two neighbouring top atoms (Si–I and Ge–H)"}], "method": {"slab": "The slab has 8 atomic layers, and was built at the bulk's r²SCAN+rVV10 lattice constants. Its lowest two layers are held, as is the underside's ending of H. The top's reconstruction and cover were chosen, and weren't tested against others. For this record DFT relaxed all but the 27 held atoms of the slab's 90 (GeSi₇₁H₁₇I), in a periodic cell of 11.53 by 11.53 Å at 120° (1.15 nm²) that is 27.5 Å high.", "dft": "Plane-wave PAW DFT in our DFT code, with a cutoff of 510 eV (around which the plane waves fade out), a 2×2 mesh of k-points shifted from Γ by 0.5 and 0.5 of a step, Gaussian smearing of 0.02 eV and a dipole correction. Each gas is one molecule in a box, at the same cutoff. Structures were converged on r²SCAN+rVV10's own forces, to 0.03 eV/Å unless a doubt says otherwise, by our optimiser, in which a learned potential only chooses the next point. Each energy is then a single point with a search for lower electronic states, magnetic ones included. The values in HSE06-D3(BJ), rev-vdW-DF2 and RPBE are such single points on r²SCAN+rVV10's structures, and not those methods' own minima or saddles. RPBE has no dispersion term, so can put a state that dispersion binds, as it does a large adsorbed molecule, far too high.", "search": "Paths were searched with the potential PET-MAD (PET-MAD-S 1.6, learned from r²SCAN without spin), with D3(BJ) added. From 1 choice of reacting atoms it relaxed 80 poses with the bonds half made, tried to climb from 1 of them to saddles, and drove the bonds from 10 other starts, and found 10 paths, repeats included. One of the lowest paths was then tried in DFT. A lower path, or another reaction altogether, may exist.", "zero_point_terms": "They are harmonic, from the vibrations of 9 atoms at and around the reacting bonds, with all the others held. Each is for r²SCAN+rVV10's own states, and needn't suit a method whose value is between others."}, "known_errors": ["This sort of step missed our check against measurements. Against 6 measured barriers to the desorption of H₂ from Si, Ge and diamond, and of HCl and HBr from Ge, with zero-point terms added and the lowest of our mechanisms for each, r²SCAN+rVV10 was off by 0.33 eV on average (15% of their mean size), and too high in 4. On the same structures the error was 0.34 eV (15%) in HSE06-D3(BJ), 0.43 eV (19%) in rev-vdW-DF2, 0.49 eV (21%) in RPBE. Of 8 differences over 0.3 eV between those cases, r²SCAN+rVV10 had the right sign in 8, and was off by 0.63 eV (39%) on average. Most of the references rest on desorption peaks with an assumed prefactor, and are uncertain by about 15%. The largest misses, on diamond, are each for one mechanism. ", "In 94 random steps of this kind, a second search with two to four times the tries found a path more than 0.1 eV lower, or one with no barrier, in 6, where barriers averaged 1.0 eV. Six slower ones hadn't ended, and neither search can find a mechanism that wasn't among its routes.", "On our structures, mostly of non-metals, VASP's single points repeated 133 of r²SCAN+rVV10's barriers to 0.008 eV on average (1% of their mean size), and 159 reaction energies to 0.012 eV (1%). A finer k-mesh moved such values by under 0.01 eV on average (under 1%), and by 0.17 eV at most.", "Energies are electronic ones, extrapolated to no smearing, with no zero-point, thermal or entropy terms and no spin–orbit coupling. They hold for this slab and coverage, and the slab's size wasn't varied for this case."], "reacting_bonds": {"site_and_mechanism": "the two groups join and leave", "bonds_to_form": ["I89–H90"], "bonds_to_break": ["Ge1–H90"], "bonds_free_to_break_or_stay": ["Si5–I89"]}, "outcome": "No saddle was found. The atoms were dragged into the product's bonding, and fell out of it when they were let go. So as far as it was followed, the step needs only the rise to the products apart. The rest of the way to the gas wasn't calculated.", "values": [{"quantity": "rise with no saddle", "definition": "The energy of the products apart less that of the surface before the step. r²SCAN+rVV10 found no saddle on the way. The other methods didn't test for one.", "eV": {"r²SCAN+rVV10": 3.05, "HSE06-D3(BJ)": 3.18, "rev-vdW-DF2": 2.97, "RPBE": 2.48}, "agreement": "The slab's 3 methods with dispersion span 0.21 eV, or 7% of r²SCAN+rVV10's value.", "zero_point_term_to_add_eV": {"r²SCAN+rVV10": -0.09}}, {"quantity": "reaction energy", "definition": "The energy of the products apart less that of the surface before the step. It's negative where the step releases energy. The surface after is the lowest of 3 relaxed forms.", "eV": {"r²SCAN+rVV10": 3.05, "HSE06-D3(BJ)": 3.18, "rev-vdW-DF2": 2.97, "RPBE": 2.48}, "agreement": "The slab's 3 methods with dispersion agree on the sign, and span 0.21 eV, or 7% of r²SCAN+rVV10's value. RPBE, without dispersion, has the same sign as r²SCAN+rVV10.", "zero_point_term_to_add_eV": {"r²SCAN+rVV10": -0.09}}], "states": {"about": "All of these are r²SCAN+rVV10's, unless a key names another method. An atom's number is its place in the cell, and a bonded neighbour is any atom within about 1.3 times the sum of the covalent radii, which at a saddle can be a mere contact. Energies count from the surface before the step, with any arriving gas far away. Stiff vibrations are the harmonic ones above 1300 cm⁻¹, of the atoms around the reacting bonds alone. Bader's charges are left out where their basins were doubtful, and on a slab with covalent bonds between like atoms, where their signs can mislead. Löwdin's are on another scale, and are too positive by the electrons that their orbitals miss, as their mean shows. Atoms' moments are Hirshfeld's. A slab's gap and edges are those of the whole thin slab at its k-points, surface states and underside included, so they aren't the material's own. Those points omit Γ, so they can overstate even the slab's gap, and serve only to compare states. Where a molecule has no bound empty level, its LUMO is a state of its box. The dipole is the whole cell's, and is positive where its positive end is on top.", "in_order": [{"state": "the surface before the step", "is": "a minimum", "energy_eV": 0.0, "lengths_Å": {"I89–H90": 3.95, "Ge1–H90": 1.54, "Si5–I89": 2.48}, "stiff_vibrations_per_cm": [2065], "bonded_neighbours_Å": {"Ge1": "H90 1.54, Si13 2.38, Si14 2.38, Si10 2.38", "Si5": "Si14 2.34, Si18 2.34, Si17 2.35, I89 2.48", "I89": "Si5 2.48", "H90": "Ge1 1.54"}, "loewdin_charges_e": {"Ge1": 0.03, "Si5": 0.19, "I89": -0.12, "H90": -0.01, "mean of all atoms": 0.04}, "gap_eV": {"r²SCAN+rVV10": 1.26, "HSE06-D3(BJ)": 1.67}, "band_edges_from_the_vacuum_eV": {"r²SCAN+rVV10": {"highest_filled": -5.16, "lowest_empty": -3.9}, "HSE06-D3(BJ)": {"highest_filled": -5.4, "lowest_empty": -3.73}}, "dipole_e_Å": -0.11}, {"state": "the path's start", "is": "a minimum", "energy_eV": 0.0, "lengths_Å": {"I89–H90": 3.95, "Ge1–H90": 1.54, "Si5–I89": 2.48}}, {"state": "the path's end", "is": "no minimum, but the point to which the atoms were dragged", "energy_eV": 2.89, "lengths_Å": {"I89–H90": 1.61, "Ge1–H90": 3.93, "Si5–I89": 4.06}}, {"state": "the surface after the step", "is": "a minimum", "bonded_neighbours_Å": {"Ge1": "Si14 2.37, Si10 2.37, Si13 2.37", "Si5": "Si14 2.32, Si18 2.32, Si17 2.33"}, "loewdin_charges_e": {"Ge1": -0.05, "Si5": 0.03, "mean of all atoms": 0.04}, "moments_muB": {"cell": 0.0, "Si5": 0.58, "Ge1": -0.55}, "gap_eV": {"r²SCAN+rVV10": 0.92, "HSE06-D3(BJ)": 1.33}, "band_edges_from_the_vacuum_eV": {"r²SCAN+rVV10": {"highest_filled": -5.02, "lowest_empty": -4.11}, "HSE06-D3(BJ)": {"highest_filled": -5.23, "lowest_empty": -3.9}}, "dipole_e_Å": -0.03}, {"state": "the leaving gas", "is": "a molecule of HI", "lengths_Å": {"I89–H90": 1.61}, "stiff_vibrations_per_cm": [2319], "bonded_neighbours_Å": {"I89": "H90 1.61", "H90": "I89 1.61"}, "loewdin_charges_e": {"I89": -0.04, "H90": 0.11, "mean of all atoms": 0.04}, "homo_lumo_gap_eV": {"r²SCAN+rVV10": 5.62, "HSE06-D3(BJ)": 6.2}}]}, "structures": {"about": "Positions in Å of the reacting groups and the atoms that hold them, with the vacuum along +z. The slab is periodic in its plane, so two bonded atoms may be printed a cell apart. The minima and saddles are r²SCAN+rVV10's.", "the path's start": "Ge1 0.00 2.22 17.70; Si5 1.93 5.55 17.61; Si10 0.00 -0.02 16.90; Si13 -1.94 3.34 16.91; Si14 1.94 3.33 16.90; Si17 -0.01 6.67 16.90; Si18 3.86 6.67 16.90; I89 1.93 5.55 20.09; H90 0.01 2.21 19.23", "the surface after the step": "Ge1 0.00 2.21 17.65; Si5 1.93 5.56 17.59; Si10 0.01 -0.04 16.90; Si13 -1.95 3.34 16.91; Si14 1.95 3.34 16.92; Si17 0.00 6.66 16.91; Si18 3.86 6.66 16.90"}, "run_times": ["relaxations with the learned potential PET-MAD and D3(BJ) (90 atoms): 32 s on 8 vCPUs (AMD EPYC).", "search for the step's paths with the learned potential PET-MAD and D3(BJ) (90 atoms): 322 s on 16 vCPUs (Intel Xeon).", "r²SCAN+rVV10 relaxation in our DFT code, with the learned potential PET-MAD choosing the steps, 4 runs (88 to 90 atoms): 46 to 244 s each on 16 vCPUs (AMD EPYC, Intel Xeon).", "r²SCAN+rVV10 single point in our DFT code, with a search for lower electronic states, 7 runs (88 to 90 atoms): 97 to 233 s each on 16 vCPUs (AMD EPYC, Intel Xeon).", "r²SCAN+rVV10 search for saddles and their ends in our DFT code, with the learned potential PET-MAD choosing the steps (90 atoms): 1,916 s on 16 vCPUs (AMD EPYC).", "r²SCAN+rVV10 relaxation of a molecule in our DFT code, with the learned potential PET-MAD choosing the steps (2 atoms): 23 s on 8 vCPUs (Intel Xeon).", "r²SCAN+rVV10 single point of a molecule in our DFT code, with a search for lower electronic states (2 atoms): 21 s on 8 vCPUs (AMD EPYC).", "rev-vdW-DF2 single point of a molecule in our DFT code, with a search for lower electronic states (2 atoms): 15 s on 8 vCPUs (AMD EPYC).", "RPBE single point of a molecule in our DFT code, with a search for lower electronic states (2 atoms): 8 s on 8 vCPUs (AMD EPYC).", "HSE06-D3(BJ) single point of a molecule in our DFT code, with a search for lower electronic states (2 atoms): 15 s on 8 vCPUs (AMD EPYC).", "rev-vdW-DF2 single point in our DFT code, with a search for lower electronic states, 2 runs (88 to 90 atoms): 89 to 108 s each on 16 vCPUs (Intel Xeon).", "RPBE single point in our DFT code, with a search for lower electronic states, 2 runs (88 to 90 atoms): 44 to 65 s each on 16 vCPUs (AMD EPYC, Intel Xeon).", "HSE06-D3(BJ) single point in our DFT code, with a search for lower electronic states, 2 runs (88 to 90 atoms): 23 to 26 s each on one H100.", "r²SCAN+rVV10 force constants by finite differences in our DFT code, 2 runs (88 to 90 atoms): 455 to 2,979 s each on 16 vCPUs (AMD EPYC, Intel Xeon).", "r²SCAN+rVV10 force constants by finite differences in our DFT code (2 atoms): 30 s on 8 vCPUs (AMD EPYC)."]}